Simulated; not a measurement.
{"formula": "NiPt6Cu", "space_group": "C2/m", "property": "magnetocrystalline anisotropy and orbital moments", "method": {"name": "r²SCAN with spin–orbit coupling, in the projected form, by second variation, summed by tetrahedra, without the spins' canting", "program": "dft", "known_error": "On 20 ferromagnetic metals in our tests, given their measured structures and orders, it had the measured easy direction for 16 and the anisotropy constant within a factor of two for 10, but another order can reverse its sign. r²SCAN has no unique form for spins that can tilt. On 60 random magnets with small cells, in the DFT code but with smearing, older PAW data and coarser k-meshes, the spin–orbit part in its multicollinear form, which we trust less, differed from the projected form's by a median of 21%, and had the other sign for 6."}, "notes": ["The anisotropy field is 2K/M, the magnetic hardness is √(K/μ₀M²), and the bound on the energy product is for a coercivity as large as that field.", "With so heavy an element, second variation can be a third off a self-consistent result.", "The anisotropy is for 0 K, and includes the dipolar energy. We haven't tested the orbital moments against measurements.", "An element's sites are numbered as they come in the structure.", "The remaining notes are on the crystal's structure and ground state.", "r²SCAN can give a metal moments that are too large, or that the real one lacks, and can choose the wrong order."], "values": {"anisotropy_constant_MJ_per_m3": 1.06, "anisotropy_energy_meV_per_magnetic_atom": 0.76, "easy_axis": "[−0.70 0 1]", "hard_axis": "[0.97 0 1]", "direction_is_clear_of_the_k_point_error": true, "anisotropy_field_T": 10.0, "magnetic_hardness_parameter": 4.32, "bound_on_the_energy_product_kJ_per_m3": 14, "spin_magnetisation_T": 0.27, "orbital_moments_μB": {"spins along [−0.70 0 1]": {"Ni": 0.022, "Pt1": 0.053, "Pt2": 0.062, "Pt3": 0.072, "Cu": -0.005}, "spins along b": {"Ni": 0.006, "Pt1": 0.055, "Pt2": 0.066, "Pt3": 0.072, "Cu": -0.005}}}, "structure": {"cell": {"a": 8.639, "b": 3.874, "c": 7.686, "beta": 116.26}, "sites": [["Ni", "2a", 0, 0, 0], ["Pt", "4i", 0.2501, 0, 0.3755], ["Pt", "4i", 0.2443, 0, 0.8732], ["Pt", "4i", 0.4982, 0, 0.7544], ["Cu", "2c", 0, 0, 0.5]], "relaxed_in": "r²SCAN", "starting_structure": "a calculated one from the Alexandria database"}, "ground_state": {"method": "r²SCAN", "program": "dft", "energy_above_hull_meV_per_atom": 43, "magnetic_order": "ferromagnetic"}, "notes_on_the_results": {"notes": ["Spin–orbit coupling is added to the collinear state by second variation. In r²SCAN the spin moments within atomic spheres are Ni 1.06, Pt1 0.24, Pt2 0.27, Pt3 0.33 μB. The magnetic atoms are taken to be those of Ni.", "The easiest direction is [−0.70 0 1]. Spins along b cost 0.76 meV per magnetic atom more, and along [0.97 0 1], the hardest, 2.73. The barrier between the first two is K = 1.06 MJ/m³, to within about 0.14 from the k-points and how they are summed.", "In meV per magnetic atom, the energy along b less that along [−0.70 0 1] is made of +0.67 from spin–orbit coupling in second variation with smearing, +0.09 from removing the smearing and +0.00 from the dipolar fields between the atoms (without a sample's shape). Half the change in each element's spin–orbit energy is Ni +0.20, Pt +0.64, Cu −0.02. That splits what two elements cause together equally between them, and would add up to the first part if second order were exact.", "Orbital moments are means over a site's atoms, projected on orthogonalised (Löwdin) atomic orbitals, in second variation, and positive where parallel to the atom's spin.", "The dipolar part is summed over the spin density of the run without spin–orbit coupling. It leaves out each atom's field on itself, taking an atom to be all the points that lie nearest to it.", "In its projected form, r²SCAN sees the spin density only along the direction that is being tested, so a tilt of the spins away from that direction has no exchange field. Symmetry lets the spins cant when they lie along some of these directions. The projected form leaves out the energy of that canting, which can exceed the whole anisotropy, and reverse its sign.", "The finest k-mesh has 10,125 points. The directions' energies are summed on it by tetrahedra, which have no smearing but converge more slowly with the k-mesh. The density, the spin and orbital moments and the elements' shares have a Gaussian smearing of 0.1 eV. The PAW data and the cutoff, of 627 eV, are the defaults of the DFT code."]}, "run_times": {"this_property": ["r²SCAN single point (8 atoms, 375 k-points, spin-polarised): 63 s on 8 vCPUs (Intel Xeon).", "NumPy and SciPy, dipolar sum over the spin density: 5 s on 8 vCPUs (Intel Xeon).", "r²SCAN single point with force-theorem magnetic anisotropy, continued from the converged state, 2 runs (8 atoms, 375 k-points, spin-polarised): 9.1 min (3,000-point k-mesh for the non-self-consistent bands) and 24 min (10,125-point k-mesh for the non-self-consistent bands) on 8 vCPUs (Intel Xeon).", "Together these used 4.6 vCPU-hours."]}}